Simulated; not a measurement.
{"property": "formation energy and charge levels of a defect in a 2D semiconductor or insulator", "host": "monolayer MoS₂ (2H)", "formula": "MoS2", "defect": "an interstitial of W inside the layer", "symbol": "W_i", "series": ["Interstitials in monolayer MoS₂, with what is put in changing", "Monolayers with W as an interstitial, with the host changing"], "method": "Plane-wave PAW DFT in our DFT code, on a free-standing monolayer that repeats only in its plane, with no symmetry and no vibrations. r²SCAN+rVV10 made 96 rough relaxations in a cell of 48 sites at one k-point, from different sites, remade bonds, random moves and net spins, and from the lowest neutral shapes among 120 relaxations in the learned potential PET-MAD and in another. r²SCAN+rVV10 relaxed the lowest few at each charge in the main cell of 108 sites at Γ, and HSE06, which has no dispersion here, relaxed the lowest few of those, and each charge's shape at the next. r²SCAN+rVV10 also tried HSE06's lowest. rev-vdW-DF2 relaxed only r²SCAN+rVV10's lowest, or failing that HSE06's. Each of these three functionals has its own lattice, which is held. Forces were brought under 0.025 eV/Å. The charges from −2 to +2 were tried. The screened hybrid is a single point on HSE06's structure. It is r²SCAN with a share of exact exchange that follows the sheet's calculated screening, from 6% at short range to 100% at long range. Spin–orbit coupling is only in the values that name it, which are single points with any moment along the normal. Each listed charge's lowest state in the main cell was tested by our DFT code's search for lower electronic states. A charged cell is corrected to a lone defect by our own form of the dielectric-slab correction (after Komsa and others, Phys. Rev. X 4, 031044), with r²SCAN+rVV10's static polarisabilities and the far atoms' potentials.", "lab_check_and_known_error": "This kind missed its lab check for levels, sites and ionisation energies, and passed it for the type of doping. The levels were measured by tunnelling in Mo and W dichalcogenides on substrates, while these sheets are free, and are themselves uncertain by 0.1 to 0.35 eV. With spin–orbit shifts added, HSE06's one-electron levels missed 21 measured depths by 0.30 eV on average (14% of the gap, against a mark of 10%), mostly by being shallower, and ordered 87% of clearly different pairs rightly. Its charge transition levels missed 12 by 0.29 eV (15%), the screened hybrid's by 0.27 (14%), and both ordered only 55% rightly. HSE06 had the measured type of doping in 24 of 26 cases, and the site, shape or spin in 10 of 14, some of them measured on thicker crystals, and two hosts' ionisation energies missed by 3% on average. Before doubtful measurements were set aside those were 25 of 29, 10 of 15 and, for three hosts, 6%. No formation energy was checked against a measurement. In r²SCAN+rVV10, and mostly in Mo and W dichalcogenides, a cell about twice as large moved formation energies and levels by 0.02 eV on average (under 1% of the mean energy or gap), though a shallow carrier's can move by 0.2. In that functional VASP repeated 49 formation energies to 0.02 eV on average (0.7% of their mean size), and 99 levels to under 0.01 eV (0.3% of the gap). In 59 cases from across this kind, a search with three times the starts found an HSE06 state that was over 0.1 eV lower (4% of a typical gap) at 10 of 195 charges, by up to 0.85 eV, though at none in a Mo or W dichalcogenide.", "definitions": "A defect counts as named while its guests stay near their sites and no other atom leaves its own by most of a bond. Other defects of the same atoms, such as swaps, weren't searched in full. Charge transition levels are thermodynamic, between the lowest shapes and spins found at each charge, and include the weakly screened energy of charging a sheet in vacuum. Of the band gaps, only the screened hybrid's and G₀W₀'s have that energy too, so a level just beyond another method's edge (a negative depth) can be inside a free sheet's gap. The screened hybrid's depths can be a few tenths of an eV too large, as its gap is mostly wider than G₀W₀'s and lacks spin–orbit coupling. A substrate or a dielectric would narrow the gap, and make donors and acceptors shallower. A carrier spreads over the cell if its mean weight on the outer half of the atoms is over 60% of that on all. A charge that is only such a carrier isn't counted, and a method that doesn't hold a charge has no value for its levels. A defect that is positive at mid-gap acts as a donor, and one that is negative as an acceptor, while a neutral one may still be a deep trap. There two charges are given where a level lies within 0.1 eV, and a neutral defect's spread carrier counts as given up. The screening length is 2π times the in-plane polarisability. One-electron levels are Kohn–Sham eigenvalues above that method's valence band, aligned by the far atoms with no charge correction. They're among the ten bands on either side of the last filled one, less those that spread over the cell. Without spin or spin–orbit coupling each holds two electrons. HSE06's solid reservoirs have r²SCAN+rVV10's cells, which are scaled to its own minimum unless they hold layers, chains or molecules. In a limit that is rich in one of the host's elements, the monolayer sets the other's, and no further compound is considered. A method in which the monolayer is unstable against its elements has no such limits. Heights count from the bent sheet, and nearest atoms are in Å from the defect's middle, with z along the normal. Moments are Hirshfeld's. A small v is a vacancy.", "notes": ["In HSE06 and r²SCAN+rVV10 neutral W_i is metastable, since the same atoms are lower as another defect, which is described at the end. No barrier between them was calculated, and no other neutral value is of that form.", "In HSE06 the level to the charge +2 lies well inside the valence band, and isn't listed.", "In HSE06 the level to the charge -2 lies well inside the conduction band, and isn't listed.", "In the screened hybrid the charge -1 is stable over less than 0.15 eV, which is within the method's error."], "host_values": {"lattice_constants_Å": {"HSE06": [3.15], "r²SCAN+rVV10": [3.172], "rev-vdW-DF2": [3.17]}, "bonds_in_HSE06_Å": {"Mo–S": [2.39]}, "band_gap_eV": {"HSE06": 2.22, "screened hybrid": 2.75, "r²SCAN+rVV10": 1.77, "rev-vdW-DF2": 1.73, "r²SCAN+rVV10 with spin–orbit coupling": 1.73, "G₀W₀ from r²SCAN, on HSE06's structure": 2.49}, "valence_band_from_the_vacuum_eV": {"HSE06": -6.38, "screened hybrid": -6.66, "r²SCAN+rVV10": -6.16, "rev-vdW-DF2": -6.16, "r²SCAN+rVV10 with spin–orbit coupling": -6.12}, "static_screening_length_in_r²SCAN+rVV10_Å": 42.2, "formation_energy_eV_per_formula_unit": {"HSE06": -2.92, "r²SCAN+rVV10": -2.78, "rev-vdW-DF2": -2.68}}, "formation_energy_when_neutral_eV": {"caution": "Some of these results are doubtful; see the notes after them.", "from bcc W": {"HSE06": 5.0, "r²SCAN+rVV10": 4.87, "rev-vdW-DF2": 4.75}, "notes_on_the_results": {"caution": ["At the charge 0 the same atoms were 1.2 eV lower as another defect, in HSE06, which isn't counted."]}}, "energy_released_as_the_free_neutral_atom_joins_the_sheet_eV": {"HSE06": 2.66, "r²SCAN+rVV10": 3.49, "rev-vdW-DF2": 3.98}, "charge_with_the_Fermi_level_at_mid_gap": {"HSE06": "0", "screened hybrid": "0", "r²SCAN+rVV10": "0", "rev-vdW-DF2": "0"}, "charges_stable_within_the_gap": {"HSE06": [1, 0], "screened hybrid": [1, 0, -1]}, "charge_transition_levels": [{"transition": "(+1/0)", "caution": "Some of these results are doubtful; see the notes after them.", "from_the_vacuum_eV": {"HSE06": -6.02, "screened hybrid": -6.01, "r²SCAN+rVV10": -5.97, "rev-vdW-DF2": -6.04, "r²SCAN+rVV10 with spin–orbit coupling": -5.98}, "above_the_valence_band_eV": {"HSE06": 0.35, "screened hybrid": 0.64, "r²SCAN+rVV10": 0.19, "rev-vdW-DF2": 0.12, "r²SCAN+rVV10 with spin–orbit coupling": 0.15}, "below_the_conduction_band_eV": {"HSE06": 1.87, "screened hybrid": 2.11, "r²SCAN+rVV10": 1.58, "rev-vdW-DF2": 1.6, "r²SCAN+rVV10 with spin–orbit coupling": 1.58}, "notes_on_the_results": {"caution": ["At the charge 0 the same atoms were 1.2 eV lower as another defect, in HSE06, which isn't counted."]}}, {"transition": "(0/-1)", "caution": "Some of these results are doubtful; see the notes after them.", "from_the_vacuum_eV": {"HSE06": -4.02, "screened hybrid": -4.04, "r²SCAN+rVV10": -4.09, "rev-vdW-DF2": -4.14, "r²SCAN+rVV10 with spin–orbit coupling": -4.09}, "above_the_valence_band_eV": {"HSE06": 2.36, "screened hybrid": 2.61, "r²SCAN+rVV10": 2.07, "rev-vdW-DF2": 2.02, "r²SCAN+rVV10 with spin–orbit coupling": 2.03}, "below_the_conduction_band_eV": {"HSE06": -0.13, "screened hybrid": 0.14, "r²SCAN+rVV10": -0.3, "rev-vdW-DF2": -0.3, "r²SCAN+rVV10 with spin–orbit coupling": -0.31}, "notes_on_the_results": {"caution": ["At the charge 0 the same atoms were 1.2 eV lower as another defect, in HSE06, which isn't counted."]}}], "agreement_of_the_methods": "HSE06, r²SCAN+rVV10 and rev-vdW-DF2 agree on the sign of the formation energy from the elements, and span 0.25 eV, or 5% of the largest. HSE06, screened hybrid, r²SCAN+rVV10 and rev-vdW-DF2 agree on its charge at mid-gap. From the vacuum, the 4 functionals' (+1/0) levels span 0.07 eV, or 3% of HSE06's gap. From the vacuum, the 4 functionals' (0/-1) levels span 0.12 eV, or 5% of HSE06's gap.", "states": [{"charge": 1, "method": "HSE06", "net_spin_μB": 1, "structure": "One Mo lies 1.11 Å along the normal from a site of Mo, with 1 W at 2.21 Å, 3 S at 2.28 Å and 6 Mo at 3.41 Å. From it, that site's other neighbours are 3 S at 3.58 Å. One W lies 1.10 Å along the normal from a site of Mo, with 7 Mo at 2.21 and 3.41 (×6) Å and 3 S at 2.27 Å.", "largest_moments_μB": ["Mo 0.14", "Mo 0.14", "Mo 0.14", "Mo 0.14", "Mo 0.14", "Mo 0.14", "Mo -0.06"], "Bader_charges_e": ["Mo +0.94", "W +1.14"], "one_electron_levels_in_the_gap_eV": {"HSE06": ["0.12 (×2): up, filled, 67% on Mo, 26% on S, 7% on W", "0.26: up, filled, 59% on Mo, 38% on S", "2.06 (×2): up, empty, 49% on Mo, 30% on S, 22% on W", "0.19 (×2): down, filled, 66% on Mo, 27% on S, 7% on W", "0.89: down, empty, 59% on Mo, 38% on S", "2.05 (×2): down, empty, 48% on Mo, 30% on S, 22% on W"], "r²SCAN+rVV10 with spin–orbit coupling": ["0.02: filled", "0.08: filled", "0.12: filled", "0.17: filled", "0.22: filled", "0.52: empty", "1.46 (×2): empty", "1.52 (×2): empty", "1.66: empty"]}, "charge_correction_eV": 0.8, "nearest_atoms": ["Mo 0.00 0.00 -1.12", "W 0.00 0.00 1.09", "S 0.00 2.18 1.73", "S 1.89 -1.09 1.73", "S -1.89 -1.09 1.72", "S 0.00 2.19 -1.73", "S 1.90 -1.10 -1.73", "S -1.90 -1.10 -1.73", "Mo 1.64 -2.78 -0.01", "Mo 3.22 -0.04 -0.01", "Mo -3.23 -0.03 -0.01", "Mo -1.64 -2.78 -0.01", "Mo -1.59 2.81 -0.01", "Mo 1.58 2.81 -0.01", "S 3.16 1.83 1.51", "S 3.17 1.83 -1.53", "S 0.00 -3.66 1.51", "S -3.17 1.83 1.51", "S -3.17 1.83 -1.53", "S 0.00 -3.66 -1.53"]}, {"charge": 0, "method": "HSE06", "net_spin_μB": 0, "structure": "One Mo lies 1.13 Å along the normal from a site of Mo, with 1 W at 2.22 Å, 3 S at 2.27 Å and 6 Mo at 3.41 Å. From it, that site's other neighbours are 3 S at 3.62 Å. One W lies 1.09 Å along the normal from a site of Mo, with 7 Mo at 2.22 and 3.39 (×6) Å and 3 S at 2.27 Å.", "Bader_charges_e": ["Mo +0.96", "W +1.16"], "one_electron_levels_in_the_gap_eV": {"HSE06": ["0.31 (×2): filled, 64% on Mo, 27% on S, 9% on W", "0.53: filled, 58% on Mo, 38% on S"], "r²SCAN+rVV10 with spin–orbit coupling": ["0.23 (×2): filled", "0.31 (×2): filled", "0.48 (×2): filled", "1.67 (×2): empty"]}, "nearest_atoms": ["Mo 0.00 0.00 -1.13", "W 0.00 0.00 1.09", "S 1.88 -1.09 1.76", "S 0.00 2.17 1.77", "S -1.88 -1.08 1.76", "S 0.00 2.19 -1.76", "S 1.89 -1.09 -1.77", "S -1.89 -1.09 -1.76", "Mo -1.63 -2.77 -0.01", "Mo 1.58 2.80 0.00", "Mo -3.22 -0.03 -0.01", "Mo -1.59 2.80 0.00", "Mo 1.63 -2.77 -0.01", "Mo 3.21 -0.03 -0.01", "S 3.16 1.83 -1.52", "S 3.16 1.82 1.52", "S 0.00 -3.65 -1.53", "S -3.16 1.83 -1.52", "S 0.00 -3.65 1.51", "S -3.16 1.82 1.52"]}, {"charge": -1, "method": "HSE06", "net_spin_μB": 1, "structure": "One Mo lies 1.17 Å along the normal and 0.08 Å sideways from a site of Mo, with 1 W at 2.26 Å, 3 S at 2.27 Å and 6 Mo at 3.36, 3.38, 3.41, 3.45, 3.48 and 3.50 Å. From it, that site's other neighbours are 3 S at 3.62 (×2) and 3.65 Å. One W lies 1.09 Å along the normal and 0.07 Å sideways from a site of Mo, with 3 S at 2.27 Å and 7 Mo at 2.26, 3.35 (×2), 3.39, 3.42, 3.45 and 3.47 Å.", "largest_moments_μB": ["Mo 0.46", "W 0.22", "Mo 0.06", "Mo 0.06"], "Bader_charges_e": ["Mo +0.91", "W +1.08"], "one_electron_levels_in_the_gap_eV": {"HSE06": ["0.42: up, filled, 63% on Mo, 28% on S, 9% on W", "0.58: up, filled, 62% on Mo, 26% on S, 12% on W", "0.76: up, filled, 59% on Mo, 38% on S", "1.71: up, filled, 48% on Mo, 29% on S, 23% on W", "0.66: down, filled, 60% on Mo, 27% on S, 14% on W", "0.71: down, filled, 60% on Mo, 30% on S, 10% on W", "0.79: down, filled, 57% on Mo, 34% on S, 8% on W"], "r²SCAN+rVV10 with spin–orbit coupling": ["0.41: filled", "0.52: filled", "0.58: filled", "0.63: filled", "0.70: filled", "0.73: filled", "1.64: filled"]}, "charge_correction_eV": 0.74, "nearest_atoms": ["Mo -0.02 -0.02 -1.17", "W -0.01 -0.01 1.09", "S 0.04 2.16 1.72", "S 1.91 -1.03 1.74", "S -1.89 -1.07 1.78", "S -1.92 -1.09 -1.80", "S 1.93 -1.04 -1.75", "S 0.05 2.18 -1.73", "Mo -1.55 2.84 -0.01", "Mo 1.69 -2.73 -0.01", "Mo -1.63 -2.73 -0.01", "Mo -3.19 -0.01 -0.01", "Mo 1.64 2.84 -0.01", "Mo 3.26 0.02 -0.01", "S 0.03 -3.59 -1.53", "S 0.03 -3.60 1.51", "S -3.12 1.85 -1.53", "S -3.12 1.85 1.51"]}], "lowest_neutral_shapes_of_the_search": [{"method": "r²SCAN+rVV10, roughly, in the small cell", "above_the_lowest_eV": 0.0, "net_spin_μB": 0, "structure": "One Mo lies 1.14 Å along the normal from a site of Mo, with 1 W at 2.24 Å, 3 S at 2.27 Å and 6 Mo at 3.41 Å. From it, that site's other neighbours are 3 S at 3.63 Å. One W lies 1.10 Å along the normal from a site of Mo, with 7 Mo at 2.24, 3.40 (×4) and 3.41 (×2) Å and 3 S at 2.27 Å."}, {"method": "r²SCAN+rVV10, roughly, in the small cell", "above_the_lowest_eV": 0.79, "net_spin_μB": 0, "structure": "One Mo lies 1.59 Å along the normal and 0.94 Å sideways from a site of Mo, with 4 S at 2.28 (×2), 2.48 and 2.55 Å, 1 W at 2.34 Å and 2 Mo at 2.89 Å. From it, that site's other neighbours are 3 S at 3.65 (×2) and 4.51 Å. One W lies 0.50 Å along the normal and 0.05 Å sideways from a site of Mo, with 4 S at 2.31 (×2), 2.36 and 2.40 Å and 7 Mo at 2.34, 3.13 (×2), 3.31 (×2) and 3.37 (×2) Å."}, {"method": "r²SCAN+rVV10, roughly, in the small cell", "above_the_lowest_eV": 1.97, "net_spin_μB": 0, "structure": "One Mo lies 1.10 Å along the normal and 0.97 Å sideways from a site of Mo, with 5 S at 2.28, 2.30, 2.39, 2.54 and 2.62 Å, 1 W at 2.43 Å and 3 Mo at 2.64, 2.93 and 3.29 Å. From it, that site's other neighbours are 2 S at 3.78 and 4.20 Å. One W lies 0.55 Å along the normal and 0.96 Å sideways from a site of Mo, with 6 S at 2.29 (×2), 2.56 (×2), 2.72 and 2.94 Å and 5 Mo at 2.43, 2.65 (×2), 3.28 and 3.53 Å. The sheet bends by 0.2 Å across the cell."}], "the_same_neutral_atoms_as_another_defect": {"lower_by_eV": {"HSE06": 1.25, "r²SCAN+rVV10": 1.09}, "method": "HSE06", "net_spin_μB": 0, "structure": "One Mo lies 0.35 Å outwards and 0.73 Å sideways from a site of S, with 3 S at 2.11 and 2.47 (×2) Å, 3 Mo at 2.60 (×2) and 3.05 Å and 1 W at 3.45 Å. One S lies 2.13 Å outwards and 0.40 Å sideways from a site of S, with 1 Mo at 2.11 Å. One W lies on a site of Mo, with 6 S at 2.40 (×4) and 2.41 (×2) Å and 7 Mo at 3.16 (×6) and 3.45 Å. Those two sites are 3.95 Å apart."}, "run_times": ["r²SCAN+rVV10 single point in our DFT code (48 atoms): 16 s on 4 vCPUs (AMD EPYC).", "r²SCAN+rVV10 rough relaxations of the search, up to eight in turn, in our DFT code, 19 runs (49 atoms): 81 to 2,764 s each on 4 vCPUs (AMD EPYC, Intel Xeon).", "relaxations with a learned potential, and not DFT (49 atoms): 12 s on one shared H100.", "relaxations with the learned potential PET-MAD, and not DFT (49 atoms): 193 s on 16 vCPUs (AMD EPYC).", "r²SCAN+rVV10 single point in our DFT code, 7 runs (108 to 109 atoms): 25 to 293 s each on 16 vCPUs (AMD EPYC, AMD EPYC 9755, Intel Xeon).", "r²SCAN+rVV10 relaxation in our DFT code, 12 runs (109 atoms): 60 to 262 s each on 16 vCPUs (AMD EPYC, Intel Xeon).", "HSE06 single point in our DFT code (108 atoms): 13 s on one H200.", "HSE06 relaxation in our DFT code, 12 runs (109 atoms): 13 to 36 s each on one H100.", "r²SCAN+rVV10 search for a lower electronic state in our DFT code, 6 runs (109 atoms): 338 to 1,589 s each on 16 vCPUs (AMD EPYC 9755, Intel Xeon, Intel Xeon 6975P-C).", "HSE06 search for a lower electronic state in our DFT code, 8 runs (109 atoms): 31 to 69 s each on one H100.", "screened hybrid single point in our DFT code (108 atoms): 22 s on one H200.", "screened hybrid single point with a search for a lower electronic state in our DFT code, 5 runs (109 atoms): 39 to 108 s each on one H100.", "rev-vdW-DF2 single point in our DFT code (108 atoms): 21 s on 16 vCPUs (AMD EPYC).", "rev-vdW-DF2 relaxation with a search for a lower electronic state in our DFT code, 5 runs (109 atoms): 91 to 473 s each on 16 vCPUs (AMD EPYC, AMD EPYC 9755, Intel Xeon).", "r²SCAN+rVV10 spin–orbit single point in our DFT code (108 atoms): 10 s on one H200.", "r²SCAN+rVV10 spin–orbit single point with a search for a lower electronic state in our DFT code, 5 runs (109 atoms): 17 to 73 s each on one H100."]}